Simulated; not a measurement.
{"formula": "Rh2SnAs", "space_group": "P2_1/m", "property": "plasma frequency and Fermi velocity", "method": {"name": "r²SCAN", "program": "The DFT code and BoltzTraP2 26.3.1", "known_error": "In our tests on 28 metals, its plasma frequencies missed the measured ones by 13% in the median and were mostly too high, most of all in the magnets Fe and FeSn, at 1.7 and 2.6 times the measured."}, "notes": ["BoltzTraP2 interpolated the bands from 399 irreducible k-points. The sums over the Fermi surface are at 300 K, without spin–orbit coupling. The plasma frequency is Drude's, unscreened. All electrons are taken to have one mean free path λ, which isn't calculated. Correlations that make electrons heavier are left out."], "structure": {"cell": {"a": 5.66, "b": 3.723, "c": 6.484, "beta": 90.1}, "sites": [["Rh", "2e", 0.002, 0.25, 0.2377], ["Rh", "2e", 0.494, 0.25, 0.3157], ["Sn", "2e", 0.2985, 0.25, 0.9205], ["As", "2e", 0.7933, 0.25, 0.5843]], "relaxed_in": "r²SCAN", "starting_structure": "a calculated one from the Open Quantum Materials Database"}, "values": {"plasma_frequency_eV": 3.54, "rms_fermi_velocity_1e5_m_per_s": 6.82, "resistivity_times_mean_free_path_1e-16_ohm_m2": 27.4, "lowest_plasma_frequency_eV": 2.5, "highest_plasma_frequency_eV": 4.74, "resistivity_times_mean_free_path_along_best_axis_1e-16_ohm_m2": 15.5, "resistivity_times_mean_free_path_along_worst_axis_1e-16_ohm_m2": 56.8}, "ground_state": {"method": "r²SCAN", "program": "dft", "energy_above_hull_meV_per_atom": 31, "magnetic_order": "none"}, "notes_on_the_results": {"notes": ["The plasma frequency is 4.74 eV along b, 2.99 at 17° from [101] and 2.50 at 24° from a, with a root mean square of 3.54. On their own k-mesh, these sums have 0.18 states per eV and atom at the Fermi level.", "The resistivity times λ is 15.5 × 10⁻¹⁶ Ω m² along b, 36.9 at 19° from the normal to the ab plane and 56.8 at 19° from a, with a harmonic mean of 27.4.", "The remaining notes are on the crystal's structure and ground state.", "The crystal lies 31 meV per atom above another structure of this formula, one from Alexandria in space group P2_1/c."]}, "run_times": {"this_property": ["r²SCAN single point with band energies, 3 runs (8 atoms, 320 k-points): from 6 s (bands at 154 k-points) to 11 s (bands at 320 k-points) on 16 vCPUs (AMD EPYC), summing to 26 s.", "BoltzTraP2, band interpolation and Boltzmann transport, 2 runs (8 atoms, 6 bands): 5 s (154 irreducible k-points) and 5 s (399 irreducible k-points) on 4 vCPUs (Intel Xeon).", "Together these used 7.6 vCPU-minutes."]}}